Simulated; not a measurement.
{"formula": "AgCu2VSe4", "space_group": "P-42m", "property": "electronic permittivity and Born charges", "method": {"name": "HSE06 perturbation theory, with the ions held, on the structure from r²SCAN", "program": "dft", "known_error": "In our tests of HSE06 on 19 crystals without moments, the electronic permittivity was typically 2% from the measured one, and at worst 35% too low."}, "notes": ["The indices and the reflectance, at normal incidence, hold well below the gap and above the vibrations, and the polarisability is by Clausius and Mossotti's relation. A single permittivity is a mean over directions, and the single index and the reflectance follow from the mean electronic permittivity. The principal indices are listed lowest first, and the birefringence is their spread.", "Tensors have x along a and y in the plane of a and b, and a Born tensor is that of the atom at its site's listed position, with a row for each direction of the field.", "The structure's stability wasn't tested in HSE06.", "The remaining notes are on the crystal's structure and ground state.", "r²SCAN puts Cu's and Ag's filled d levels too high, so such a compound's gap is typically 0.6 to 1.1 eV too narrow, and can close."], "caution": "Some of these results are doubtful; see the notes after them.", "structure": {"cell": {"a": 5.614, "c": 6.082}, "sites": [["Ag", "1a", 0, 0, 0], ["Cu", "2f", 0.5, 0, 0.5], ["V", "1c", 0, 0, 0.5], ["Se", "4n", 0.2466, 0.2466, 0.2834]], "relaxed_in": "r²SCAN", "starting_structure": "a calculated one, made by putting other elements into a structure from the Materials Project or the Crystallography Open Database and relaxing it with the learned potential PET-OMat"}, "values": {"electronic_permittivity": 6.23, "refractive_index": 2.5, "principal_refractive_indices": [2.413, 2.538, 2.538], "birefringence": 0.124, "reflectance_below_the_gap": 0.183, "electronic_polarisability_Å3_per_formula_unit": 29.1, "electronic_permittivity_tensor": [[6.44, 0, 0], [0, 6.44, 0], [0, 0, 5.82]], "born_charges_e": [{"site": "Ag", "mean": 0.43, "tensor": [[0.36, 0, 0], [0, 0.36, 0], [0, 0, 0.57]]}, {"site": "Cu", "mean": 0.14, "tensor": [[0, 0, 0], [0, 0.28, 0], [0, 0, 0.15]]}, {"site": "V", "mean": 1.58, "tensor": [[1.69, 0, 0], [0, 1.69, 0], [0, 0, 1.36]]}, {"site": "Se", "mean": -0.57, "tensor": [[-0.58, -0.67, 0.71], [-0.67, -0.58, 0.71], [0.56, 0.56, -0.56]]}]}, "ground_state": {"method": "r²SCAN", "program": "dft", "energy_above_hull_meV_per_atom": 0, "magnetic_order": "none"}, "notes_on_the_results": {"notes": ["Where the gap without exact exchange is narrow or closed, as it is here, HSE06's electronic permittivity can be far off."]}, "run_times": {"this_property": ["HSE06 single point (8 atoms, 48 k-points): 26 s on 16 vCPUs (Intel Xeon).", "HSE06 DFPT permittivity and Born charges with their ground state (8 atoms, 48 k-points, further k-points of its own for the field's response): 87 s on 16 vCPUs (Intel Xeon).", "Together these used 30 vCPU-minutes."]}}